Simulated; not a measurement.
{"formula": "Sr2AgO2F2", "space_group": "I4/mmm", "property": "plasma frequency and Fermi velocity", "method": {"name": "r²SCAN", "program": "The DFT code and BoltzTraP2 26.3.1", "known_error": "In our tests on 28 metals, its plasma frequencies missed the measured ones by 13% in the median and were mostly too high, most of all in the magnets Fe and FeSn, at 1.7 and 2.6 times the measured."}, "notes": ["BoltzTraP2 interpolated the bands from 525 irreducible k-points. The sums over the Fermi surface are at 300 K, without spin–orbit coupling. The plasma frequency is Drude's, unscreened. All electrons are taken to have one mean free path λ, which isn't calculated. Correlations that make electrons heavier are left out."], "caution": "Some of these results are doubtful; see the notes after them.", "structure": {"cell": {"a": 4.173, "c": 12.455}, "sites": [["Ag", "2a", 0, 0, 0], ["Sr", "4e", 0, 0, 0.3634], ["O", "4c", 0, 0.5, 0], ["F", "4d", 0, 0.5, 0.25]], "relaxed_in": "r²SCAN", "starting_structure": "a calculated one, made by putting other elements into a structure from the Materials Project or the Crystallography Open Database and relaxing it with the learned potential PET-OMat"}, "values": {"plasma_frequency_eV": 3.4, "rms_fermi_velocity_1e5_m_per_s": 9.4, "resistivity_times_mean_free_path_1e-16_ohm_m2": 39.9, "lowest_plasma_frequency_eV": 0.0, "highest_plasma_frequency_eV": 4.16, "resistivity_times_mean_free_path_along_best_axis_1e-16_ohm_m2": 26.6, "resistivity_times_mean_free_path_along_worst_axis_1e-16_ohm_m2": null}, "ground_state": {"method": "r²SCAN", "program": "dft", "energy_above_hull_meV_per_atom": 11, "magnetic_order": "none"}, "notes_on_the_results": {"notes": ["The plasma frequency is 4.16 eV in the ab plane and 0.00 along c, with a root mean square of 3.40. On their own k-mesh, these sums have 0.077 states per eV and atom at the Fermi level.", "The resistivity times λ is 26.6 × 10⁻¹⁶ Ω m² in the ab plane and over 100000 along c, with a harmonic mean of 39.9. A product of over 999 isn't given as a value, since it is only rough, and the k-mesh's noise can make it far too low.", "A plasma frequency under 0.2 eV may be mostly the k-mesh's noise.", "The remaining notes are on the crystal's structure and ground state.", "By the formula's charges, there are holes on its Ag or its anions, which r²SCAN may spread too far. So the real crystal may have moments or a gap, as most other salts with such holes do in our calculations."]}, "run_times": {"this_property": ["r²SCAN single point with band energies, 2 runs (7 atoms, 400 k-points): 11 s (bands at 87 k-points) and 15 s (bands at 180 k-points) on 4 vCPUs (AMD EPYC).", "r²SCAN single point with band energies, 3 runs (7 atoms, 400 k-points): from 7 s to 9 s (both of those: bands at 320 k-points) on 16 vCPUs (AMD EPYC), summing to 23 s.", "BoltzTraP2, band interpolation and Boltzmann transport, 3 runs (7 atoms, 1 band): from 4 s (87 irreducible k-points) to 5 s (525 irreducible k-points) on 4 vCPUs, summing to 13 s.", "Together these used 8.7 vCPU-minutes."]}}